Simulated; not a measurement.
{"formula": "C9H6Cl4N4O2", "space_group": "P-1", "property": "refractive index and optical absorption", "method": {"name": "r²SCAN+rVV10 by independent particles, moved to HSE06's gap, without excitons, local fields, phonons or spin–orbit coupling", "program": "dft", "known_error": "In our tests on three crystals of molecules or rare-gas atoms the refractive index was 6 to 9% too high, partly because their relaxed cells are denser than the measured ones."}, "notes": ["Local fields, which are strong in a molecule or a molecular ion, would lower the index most along its bonds, and can halve the birefringence, though they hardly changed a carbonate's.", "The onsets rest on HSE06's gap, which is too narrow in such crystals, and leave out excitons, which lower a real edge and so take back much of that error, or reverse it. In our two tests, that gap lay 0.3 and 0.4 eV above the measured edge of absorption.", "Coordinates of k are in the reciprocal axes of the conventional cell."], "caution": "The crystal's structure or ground state is in some doubt; see the notes after the results.", "structure": {"cell": {"a": 7.032, "b": 7.791, "c": 11.474, "alpha": 101.56, "beta": 102.42, "gamma": 95.63}, "sites": [["C", "2i", 0.0018, 0.091, 0.3527], ["C", "2i", 0.079, 0.5267, 0.7313], ["C", "2i", 0.0976, 0.5608, 0.273], ["C", "2i", 0.1419, 0.6642, 0.8485], ["C", "2i", 0.148, 0.0064, 0.1811], ["C", "2i", 0.1566, 0.0385, 0.7063], ["C", "2i", 0.1599, 0.1439, 0.8222], ["C", "2i", 0.156, 0.4854, 0.1574], ["C", "2i", 0.1545, 0.1155, 0.2965], ["H", "2i", 0.0077, 0.2653, 0.0074], ["H", "2i", 0.0067, 0.1731, 0.4417], ["H", "2i", 0.2901, 0.9413, 0.0429], ["H", "2i", 0.3157, 0.3414, 0.9688], ["H", "2i", 0.4181, 0.1097, 0.1652], ["H", "2i", 0.4298, 0.2935, 0.8492], ["O", "2i", 0.291, 0.772, 0.8843], ["O", "2i", 0.305, 0.5298, 0.1266], ["N", "2i", 0.0049, 0.3538, 0.09], ["N", "2i", 0.0074, 0.1203, 0.8739], ["N", "2i", 0.2915, 0.028, 0.1219], ["N", "2i", 0.3106, 0.273, 0.8831], ["Cl", "2i", 0.2143, 0.4966, 0.6268], ["Cl", "2i", 0.2376, 0.725, 0.3857], ["Cl", "2i", 0.3522, 0.0727, 0.6405], ["Cl", "2i", 0.3547, 0.2778, 0.3659]], "relaxed_in": "r²SCAN+rVV10", "starting_structure": "a measured one from the Crystallography Open Database"}, "values": {"refractive_index_at_long_wavelengths": 1.91, "electronic_permittivity": 3.65, "refractive_index_at_589_nm": 1.67, "refractive_index_at_589_nm_by_polarisation": {"at 10° from b": 1.44, "nearly perpendicular to the ab plane": 1.83, "at 13° from a": 2.05}, "birefringence_at_long_wavelengths": 0.548, "birefringence_at_589_nm": 0.607, "abbe_number": null, "onset_of_direct_absorption_at_1_per_μm_eV": 1.9, "onset_above_band_gap_eV": 0.09, "onset_of_direct_absorption_at_10_per_μm_eV": 2.0, "direct_absorption_at_589_nm_per_μm": 16, "efficiency_of_an_ideal_solar_cell_0.5_μm_thick_by_direct_absorption_percent": 10.6}, "ground_state": {"method": "r²SCAN+rVV10", "program": "dft", "energy_above_hull_meV_per_atom": 193, "magnetic_order": "none"}, "notes_on_the_results": {"notes": ["Every transition is moved up by 0.73 eV, which makes the least direct gap 1.90 eV, as in HSE06. The band gap in HSE06 is 1.81 eV, and without phonons nothing is absorbed between the two.", "The transition across r²SCAN+rVV10's least direct gap, at the zone-boundary point k = (−0.5, 0.5, 0.5), is weak: its Kane energy 2|p|²/m is 0.15 eV, as a mean over polarisations. The first transition at that point whose mean Kane energy is 1 eV or more lies 2.99 eV higher. But absorption is strong just above that gap, so the transition across the least direct gap doesn't describe the edge.", "The polarisations' onsets lie close together: their spread, from where one reaches 1 per μm to where all do, is 0.07 eV.", "Up to 9 eV, the mean ε₂, smoothed by 0.1 eV, has 5 peaks, of which the lowest in energy and the most prominent are 2.0 at 2.0 eV, 3.0 at 4.0 eV, 5.1 at 5.0 eV and 3.4 at 6.5 eV.", "Light of 589 nm lies above the direct gap, so the index there is the real part of a complex one, which we haven't tested and which can change fast with the wavelength. The mean index doesn't rise from 656 nm to 486, where it is 2.36 and 1.89, so it has no Abbe number.", "Sunlight (AM1.5G) offers 19.3 mA/cm² above the band gap of 1.81 eV, of which a film 500 nm thick on a mirror, with no reflection at its front, absorbs 7.7 by direct transitions. With only the radiative loss of a perfect absorber with that gap, a film's efficiency would be 10.6%.", "The remaining notes are on the crystal's structure and ground state.", "In our tests on crystals of molecules, so narrow a gap in r²SCAN+rVV10 was typically 25 to 40% narrower than HSE06's, which may itself be too narrow."]}, "run_times": {"this_property": ["HSE06 single point with band energies (50 atoms, 24 k-points, bands at 4 k-points): 48 s on 32 vCPUs (Intel Xeon).", "r²SCAN+rVV10 single point with independent-particle optics (50 atoms, 36 k-points, 18-point k-mesh for the optics, 237 bands, k·p interpolation between the k-points): 46 s on 16 vCPUs (Intel Xeon).", "r²SCAN+rVV10 single point with independent-particle optics (50 atoms, 36 k-points, 1 k-point for the optics, 62 empty bands): 27 s on 16 vCPUs (AMD EPYC).", "Together these used 45 vCPU-minutes."]}}